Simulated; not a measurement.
{"formula": "KI", "space_group": "Fm-3m", "property": "relaxed structure and ground state", "method": {"name": "vdW-DF3-opt2", "program": "VASP 6.6.1", "in_general": "The crystal is relaxed with density functional theory in VASP, a plane-wave PAW code, using vdW-DF3-opt2, a nonlocal van der Waals functional, with spin. DFT starts from a learned potential's guess (PET-MAD or PET-OMat) where that lies near the starting structure, and from the starting structure too where the guess goes far. A few collinear magnetic orders are tried wherever a moment survives, and the relaxation keeps the starting symmetry unless such an order lowers it. All this is at 0 K, for perfectly ordered crystals, without zero-point energy, spin–orbit coupling or a Hubbard U. VASP gives the energies, forces and stresses, and our own optimiser moves the atoms and the cell, with the stress corrected for the finite cutoff.", "caveats": ["Spin–orbit coupling, which is left out, may narrow this gap. In our tests on 207 iodides, pooled over methods from PBE and r²SCAN to hybrids and G₀W₀, it took 0.2 eV off the gap in the median, and up to 0.5."]}, "structure": {"cell": {"a": 6.985}, "sites": [["K", "4a", 0, 0, 0], ["I", "4b", 0.5, 0.5, 0.5]], "relaxed_in": "vdW-DF3-opt2", "starting_structure": "a measured one from the Crystallography Open Database", "before_relaxation": {"space_group": "Fm-3m", "cell": {"a": 7.049}, "sites": [["K", "4a", 0, 0, 0], ["I", "4b", 0.5, 0.5, 0.5]]}}, "values": {"volume_Å3_per_atom": 42.6, "density_g_per_cm3": 3.24, "formation_energy_eV_per_atom": -1.519, "band_gap_eV": 3.84, "least_direct_gap_eV": 3.84, "magnetic_order": "none"}, "measured": ["Measured at an unlisted temperature: a = 7.066 Å (Wyckoff, Crystal Structures, volume 1, 1963; COD 9008654). The relaxed volume is 3.4% smaller.", "The calculation began from the structure of COD 9009735 (the Crystallography Open Database).", "That cell is probably in kX units, and so 0.2% too short, which makes its volume 0.6% too small."], "notes_on_the_results": {"notes": ["Relaxed KI: space group Fm-3m, 2 atoms in the primitive cell, 42.60 Å³ per atom, 3.24 g/cm³", "Neighbours: K has 6 I at 3.49 Å [KI₆ octahedron]. I has 6 K at 3.49 Å.", "Formation energy: −1.519 eV per atom, from bcc K (space group Im-3m) and solid I₂ (space group Cmce).", "Magnetism: no moments survive from a start with parallel spins.", "Band gap (vdW-DF3-opt2): 3.84 eV, direct, at Γ. Spin–orbit coupling, which is left out, may narrow this gap. In our tests on 207 iodides, pooled over methods from PBE and r²SCAN to hybrids and G₀W₀, it took 0.2 eV off the gap in the median, and up to 0.5."]}, "run_times": {"this_calculation": ["VASP, vdW-DF3-opt2 single point (2 atoms, 4×4×4 k-mesh, spin-polarised, light settings): 9 s on 16 vCPUs (AMD EPYC).", "The learned potential PET-OMat, finite-difference Hessian to precondition DFT's relaxation, 2 runs (2 atoms): 10 to 11 s each on 4 vCPUs (AMD EPYC).", "VASP, vdW-DF3-opt2 relaxation, 2 runs (2 atoms): 35 s (4×4×4 k-mesh, 4 steps) and 40 s (6×6×6 k-mesh, 3 steps) on 16 vCPUs (AMD EPYC).", "VASP, vdW-DF3-opt2 single point with band energies (2 atoms, 5×5×5 k-mesh, bands at 49 k-points): 22 s on 16 vCPUs (AMD EPYC).", "Together these used 30 vCPU-minutes."]}}